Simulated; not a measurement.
{"formula": "Mn2RuIr", "space_group": "P4/mmm", "property": "altermagnetism and spin splitting", "method": {"name": "r²SCAN", "program": "The DFT code and BoltzTraP2 26.3.1", "known_error": "Its classing of a given order agreed with a second analysis for all 137 antiferromagnets in our tests, and r²SCAN overstated the largest splitting by 40% in the one metal that we set against photoemission (Yang et al., arXiv:2405.12575)."}, "notes": ["In the calculated order, spins are opposed in all of the Mn–Mn pairs at 2.72 Å and in none at 3.63 Å. The real crystal's pattern can be another.", "The remaining notes are on the crystal's structure and ground state.", "r²SCAN can give a metal moments that are too large, or that the real one lacks, and can choose the wrong order.", "r²SCAN's large moments on Mn made several metals' volumes over 5% too large in our tests."], "caution": "The crystal's structure or ground state is in some doubt; see the notes after the results.", "structure": {"cell": {"a": 3.846, "c": 3.631}, "sites": [["Mn", "2e", 0, 0.5, 0.5], ["Ru", "1a", 0, 0, 0], ["Ir", "1c", 0.5, 0.5, 0]], "relaxed_in": "r²SCAN", "starting_structure": "a calculated one from the Open Quantum Materials Database"}, "values": {"is_altermagnet": true, "largest_spin_moment_within_a_sphere_μB": 3.38, "wave_type": "d", "mean_splitting_in_the_top_1_eV_of_filled_states_eV": 0.145, "mean_splitting_in_the_bottom_1_eV_of_empty_states_eV": 0.11, "largest_splitting_in_those_filled_states_eV": 0.734, "largest_spin_polarisation_of_a_current_percent": null, "is_clearly_below_other_sorts_of_order": null, "best_other_order_less_best_altermagnet_meV_per_magnetic_atom": 13}, "ground_state": {"method": "r²SCAN", "program": "dft", "energy_above_hull_meV_per_atom": 12, "magnetic_order": "antiferromagnetic"}, "notes_on_the_results": {"notes": ["It is an altermagnet, of d-wave type. No translation or inversion takes one spin's atoms to the other's, but a fourfold rotation does. So the two spins' bands are split, with a sign that changes across two surfaces through Γ. Of the orders that were searched, the best that isn't an altermagnet lies 13 meV per Mn higher. The two oppose about the same shares of the near pairs of spins, so a list of orders by those shares may show them as one. An order that alternates from cell to cell is no altermagnet. For each of the 5 distinct ways to double the cell, the one that is most like this order was also run, with no atom moved from this order's own relaxed structure. The lowest of those, which alternates across the (100) planes, lies 182 meV per Mn higher. The energy that is given for the best other order counts the lowest of the doubled cells too.", "The splittings leave out spin–orbit coupling, and are between each band and the same band of the other spin at its k-point. A mean splitting is over a mesh of 1,009 k-points that is skewed to keep off the planes where symmetry allows no splitting. The largest splitting found in the top 1 eV of the filled states is 0.73 eV, between −1.64 and −0.91 eV from the Fermi level, at a point near k = (0.5, 0.42, 0). Bands are paired in order of energy, which understates a splitting where they cross. By BoltzTraP2, at 300 K and with one relaxation time for both spins, a current is polarised by 2% at most, which is less than the k-mesh resolves. Here k is in the reciprocal axes of the conventional cell.", "The remaining notes are on the crystal's structure and ground state.", "The crystal's relaxation moved far from the starting structure.", "The crystal's relaxation began in space group Pmm2 with 4 atoms in the primitive cell, and ended within 0.03 Å of the higher symmetry of space group P4/mmm."]}, "run_times": {"this_property": ["r²SCAN single point with band energies (4 atoms, 3,744 k-points, bands at 504 k-points, spin-polarised): 24 s on 16 vCPUs (Intel Xeon).", "BoltzTraP2, band interpolation and Boltzmann transport for one spin (4 atoms, 6 bands, 595 irreducible k-points): 6 s on 16 vCPUs (AMD EPYC).", "r²SCAN single point, 6 runs (spin-polarised): from 13 s (4 atoms, 768 k-points) to 70 s (8 atoms, 384 k-points) on 4 vCPUs, summing to 3.3 min.", "Together these used 21 vCPU-minutes."]}}